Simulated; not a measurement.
{"formula": "Cs2O2", "space_group": "Immm", "property": "doping limits", "method": {"name": "r²SCAN+rVV10 supercells of the charged native defects, at one k-point, corrected for their size, and set against HSE06's band edges", "program": "VASP 6.6.1, with our DFT code for the band edges and the permittivity, and pydefect 0.10.1 for the correction", "known_error": "Where two crystals' limits differed by 0.75 eV or more, the one with the lower value had reached the higher measured carrier density in 26 of 26 p-type pairs, mostly against three oxides, and 36 of 47 n-type ones, and in wide gaps the limits can be too hopeful by 0.7 eV or more."}, "notes": ["The limits are from vacancies of Cs and O; the vacancy of a whole O₂ group; interstitial Cs and O; the antisites Cs on O and O on Cs. Net charges are in brackets, with any spin. The elements' usual charges are no guide here, so each is taken with its electrons paired at growing charges of both signs, up to one that is too great for it, and beyond 4 only as far as its ions' full charges lead. One that involves only Cs keeps its usual charge, though. Unpaired electrons are tried where one of those states has a level for them. A listed state needn't be the defect's stable one anywhere in the gap, and at a high charge may include carriers that the host traps beside it. A defect that rebuilds its bonds in a way that wasn't calculated may cost less, which would make a limit too hopeful. No group was calculated as an interstitial. The supercell has 48 atoms, and its images lie 9.8 Å apart. There, at one mean-value k-point, away from Γ, VASP relaxed 51 defect structures with PBEsol, and then, with r²SCAN+rVV10, each defect's best at each charge that it held. A relaxation stops, often at its first step in the second functional, once it is predicted to gain under 4 meV more in the first or 8 meV in the second, and that gain is counted. One that runs out of steps may have up to 50 meV left. The size correction (after Kumagai and Oba) uses a static permittivity of 6.7 to 7.4 by axis.", "A limit is the Fermi level at which the first of these native defects costs nothing, and says nothing of whether a dopant dissolves or is shallow.", "The remaining notes are on the crystal's structure and ground state.", "The gap in r²SCAN+rVV10 is typically 20 to 30% too narrow, by our tests."], "caution": "Some of these results are doubtful; see the notes after them.", "structure": {"cell": {"a": 4.258, "b": 6.384, "c": 7.483}, "sites": [["Cs", "4i", 0, 0, 0.2517], ["O", "4g", 0, 0.383, 0]], "relaxed_in": "r²SCAN+rVV10", "starting_structure": "a measured one from the Crystallography Open Database"}, "values": {"host_band_gap_eV": 3.22, "p_type_limit_above_valence_band_eV": -0.45, "n_type_limit_below_conduction_band_eV": 1.06, "growth_for_these_limits": "the best for each doping", "are_only_lower_bounds": true}, "ground_state": {"method": "r²SCAN+rVV10", "program": "our DFT code", "energy_above_hull_meV_per_atom": 0, "magnetic_order": "none"}, "notes_on_the_results": {"notes": ["Aligned by the mean electrostatic potential, HSE06's valence-band top lies 0.76 eV below r²SCAN+rVV10's, and its conduction-band bottom 0.39 eV above r²SCAN+rVV10's, whose gap is 2.08 eV with the supercell's settings. The chemical potentials are bounded by the crystal's competing phases, calculated in our DFT code with r²SCAN+rVV10 at 0 K, and by O₂ at 1000 K and 1 bar, with free energies from CODATA and the NIST-JANAF tables. Any lower form of its own formula is ignored.", "p-type limit: −0.45 eV, counted from the valence-band top into the gap, and so inside the band. Only with the Fermi level there would the O₂ vacancy (2+) cost nothing. In a gap this wide, the error in that edge leaves it open whether p-type doping is hindered. This is in the growth that favours p-type doping most, with chemical potentials, counted from the elements at 0 K, of −1.35 eV for Cs and −1.10 eV for O, in equilibrium with O₂ gas at 1000 K and 1 bar.", "In that growth, with the Fermi level at the valence-band top, the formation energies, in the order in which the donors would pin it, are 0.89 eV for the O₂ vacancy (2+), 1.13 eV for interstitial Cs (+), 1.42 eV for the O₂ vacancy (+, spin 1/2) and 1.51 eV for Cs on O (+). Around the O₂ vacancy (2+), its 4 nearest Cs (at first 2.83 Å away) move about 0.25 Å outwards, counted from where the group's middle was.", "n-type limit: 1.06 eV, counted from the conduction-band bottom into the gap. With the Fermi level there, interstitial O (2−) costs nothing. This is in the growth that favours n-type doping most, with chemical potentials, counted from the elements at 0 K, of −1.13 eV for Cs and −1.32 eV for O, in equilibrium with solid Cs₂O from the Materials Project.", "In that growth, with the Fermi level at the conduction-band bottom, the formation energies, in the order in which the acceptors would pin it, are −2.11 eV for interstitial O (2−), −0.98 eV for the Cs vacancy (−), −2.41 eV for O on Cs (3−), −0.74 eV for interstitial O (−, spin 1/2), −1.34 eV for O on Cs (2−, spin 1/2), −0.89 eV for interstitial O (3−, spin 1/2), 0.17 eV for the O vacancy (−, spin 1/2), 0.39 eV for O on Cs (−), 1.64 eV for the O₂ vacancy (3−, spin 1/2), 1.63 eV for the O vacancy (2−), 5.89 eV for Cs on O (4−, spin 1/2), 4.49 eV for Cs on O (3−, spin 1), 4.18 eV for the O₂ vacancy (2−, spin 1), 4.39 eV for Cs on O (2−, spin 3/2), 3.69 eV for the O₂ vacancy (−, spin 1/2) and 3.73 eV for Cs on O (−, spin 1). Where a defect costs more at a greater charge, by these energies it never takes that charge with the Fermi level in the gap. Interstitial O (2−) has 5 Cs at 2.73 to 2.93 Å and 2 O at 3.28 Å.", "HSE06 often falls short in a gap this wide. DD-RSH-CAM, a hybrid whose exact exchange follows the crystal's screening in r²SCAN, puts the band edges 5.3 eV apart, by our DFT code and without spin–orbit coupling. In oxides that is often 0.5 eV or more too wide. With its edges in place of HSE06's, the same defects would give a p-type limit of 1.02 eV and an n-type limit of 1.68 eV. In our tests on four oxides and nitrides, published n-type limits lay within about 0.2 eV of DD-RSH-CAM's, and three p-type ones between the two hybrids'.", "The O vacancy (2+), the O vacancy (+), the O₂ vacancy (4+), the O₂ vacancy (3+), interstitial O (2+), interstitial O (+), Cs on O (3+), Cs on O (2+) and O on Cs (+) are left out, since each doesn't hold that charge here, and takes electrons from the valence band or from distant atoms. The O vacancy (4−), the O vacancy (3−), the O₂ vacancy (4−) and interstitial O (4−) are left out, since each doesn't hold that charge here, and gives electrons to the conduction band or to distant atoms. Whether a defect holds a charge was tested only in PBEsol or r²SCAN, so a state that is left out might be held with the Fermi level between r²SCAN's band edge and HSE06's. The p-type limit lies beyond r²SCAN's own band edge, so such a state could pin the Fermi level sooner. A hole or an electron in a wide orbital that is made of a band's own states is taken to move with that band's edge from r²SCAN to HSE06. The formation energies above include that change, which is 0.78 eV for the O vacancy (2−), 0.39 eV for the O₂ vacancy (2−, spin 1), 0.39 eV for the O₂ vacancy (−, spin 1/2), 0.39 eV for interstitial O (3−, spin 1/2), 0.39 eV for Cs on O (2−, spin 3/2) and 0.39 eV for Cs on O (4−, spin 1/2).", "A self-trapped hole in the perfect crystal, which isn't counted here, costs nothing with the Fermi level 0.45 eV above the valence-band top, so by this method it pins the Fermi level there first.", "A self-trapped electron in the perfect crystal, which isn't counted here, costs nothing with the Fermi level perhaps 1.21 eV below the conduction-band bottom, so by this method it pins the Fermi level there first."]}, "run_times": {"this_property": ["Our DFT code, r²SCAN single point, 2 runs (4 atoms): 4 s (96 k-points) and 6 s (360 k-points) on 4 vCPUs (AMD EPYC).", "Our DFT code, r²SCAN single point with band energies, 3 runs (4 atoms, 96 k-points): from 4 s (bands at 15 k-points) to 7 s (bands at 126 k-points) on 4 vCPUs (AMD EPYC), summing to 15 s.", "Our DFT code, HSE06 single point with band energies (4 atoms, 108 k-points, bands at 2 k-points): 27 s on 16 vCPUs (Intel Xeon).", "Our DFT code, r²SCAN single point with band energies (4 atoms, 192 k-points, bands at 4 k-points): 3 s on 4 vCPUs (AMD EPYC 9R45).", "Our DFT code, r²SCAN DFPT Γ-point phonons, permittivity and Born charges with their ground state (4 atoms, 160 k-points, further k-points of its own for the field's response): 28 s on 4 vCPUs (Intel Xeon 6975P-C).", "pydefect, finite-size charge corrections, 77 runs: 2 to 3 s each on 4 vCPUs (AMD EPYC), summing to 2.8 min.", "Our DFT code, r²SCAN DFPT permittivity and Born charges with their ground state (4 atoms, 160 k-points, further k-points of its own for the field's response): 12 s on 4 vCPUs (AMD EPYC).", "Our DFT code, RPA@r²SCAN dielectric matrix at one q-point with its ground state (4 atoms, 2×2×2 k-mesh, 913 empty bands, 150 eV screening cutoff): 5 s on 16 vCPUs (AMD EPYC).", "Our DFT code, DD-RSH-CAM single point (4 atoms, 108 k-points): 21 s on 16 vCPUs (AMD EPYC).", "Our DFT code, DD-RSH-CAM's screened stand-in single point with band energies (4 atoms, 108 k-points, bands at 2 k-points): 28 s on 16 vCPUs (Intel Xeon).", "Its runs, timed or not, include those on the perfect crystal, and any on an element, but not those behind its hull of competing phases."]}}